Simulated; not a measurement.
{"formula": "KSbP2Se6", "space_group": "P2_1", "property": "dielectric response", "method": {"name": "r²SCAN perturbation theory for the field, and r²SCAN+rVV10 finite displacements for the vibrations, at 0 K", "program": "dft", "known_error": "In our tests against measurements, in r²SCAN, electronic permittivities of main-group and closed-shell compounds were typically 4% too high (65 crystals), and static ones under 20 were 4% off (85, mostly measured at room temperature)."}, "notes": ["The indices and the reflectance, at normal incidence, hold well below the gap and above the vibrations, and the polarisability is by Clausius and Mossotti's relation. A single permittivity is a mean over directions, and the single index and the reflectance follow from the mean electronic permittivity. The principal indices are listed lowest first, and the birefringence is their spread.", "Tensors have x along a and y in the plane of a and b, and a Born tensor is that of the atom at its site's listed position, with a row for each direction of the field. An element's sites are numbered in the structure's order.", "The listed frequencies are harmonic, at Γ and transverse, with each degenerate set given once. Stability away from Γ wasn't calculated.", "The static permittivity is for a cell that keeps its shape, so it leaves out any part from a piezoelectric strain.", "The values leave out spin–orbit coupling.", "The remaining notes are on the crystal's structure and ground state.", "The gap in r²SCAN+rVV10 is typically 20 to 30% too narrow, by our tests."], "values": {"static_permittivity": 11.9, "electronic_permittivity": 6.74, "ionic_permittivity": 5.18, "refractive_index": 2.6, "principal_refractive_indices": [2.538, 2.608, 2.643], "birefringence": 0.105, "reflectance_below_the_gap": 0.197, "electronic_polarisability_Å3_per_formula_unit": 43.1, "static_permittivity_tensor": [[12.9, 0, 1.7], [0, 10.5, 0], [1.7, 0, 12.4]], "electronic_permittivity_tensor": [[6.86, 0, 0.23], [0, 6.8, 0], [0.23, 0, 6.57]], "born_charges_e": [{"site": "K", "mean": 1.4, "tensor": [[1.27, -0.07, 0.15], [0.11, 1.15, 0.02], [0.03, 0.26, 1.79]]}, {"site": "Sb", "mean": 3.66, "tensor": [[3.77, 0, 0.38], [0.03, 3.58, 0.9], [0.33, 0.28, 3.61]]}, {"site": "P1", "mean": 1.75, "tensor": [[2.96, -0.53, 1.15], [-0.31, 2.23, 1.3], [0.29, -0.67, 0.07]]}, {"site": "P2", "mean": 1.8, "tensor": [[0.58, -0.02, 0.18], [-0.18, 1.49, 0.19], [-0.26, 1.13, 3.32]]}, {"site": "Se1", "mean": -1.59, "tensor": [[-2.44, 0.28, 0.16], [0.74, -1.27, -0.33], [0.3, -0.47, -1.06]]}, {"site": "Se2", "mean": -1.53, "tensor": [[-1.32, 0.26, -0.87], [0.53, -1.59, -0.03], [-0.39, -0.21, -1.7]]}, {"site": "Se3", "mean": -1.16, "tensor": [[-0.94, -0.83, -0.59], [-0.61, -1.84, -0.12], [-0.1, 0.2, -0.7]]}, {"site": "Se4", "mean": -1.36, "tensor": [[-0.63, -0.03, 0.02], [0.02, -0.84, -0.29], [0.32, -0.6, -2.6]]}, {"site": "Se5", "mean": -1.64, "tensor": [[-1.99, 0.34, -0.87], [0.77, -1.82, 0.05], [-0.75, -0.03, -1.12]]}, {"site": "Se6", "mean": -1.33, "tensor": [[-1.27, -0.35, 0.29], [-0.14, -1.09, 0.28], [0.24, 0.35, -1.62]]}], "infrared_active_frequencies_cm-1": [41, 42, 46, 50, 51, 54, 60, 61, 61, 68, 73, 81, 82, 85, 87, 89, 89, 94, 96, 102, 103, 105, 107, 108, 114, 115, 117, 119, 126, 128, 134, 144, 144, 146, 148, 162, 168, 172, 179, 180, 197, 198, 218, 218, 293, 295, 410, 422, 430, 432, 440, 443, 464, 466, 516, 517], "permittivity_that_each_adds": [0.04, 0.12, 0.02, 0.39, 0.0, 0.17, 0.16, 0.01, 0.03, 0.01, 0.1, 0.6, 0.36, 0.0, 0.15, 0.01, 0.28, 0.09, 0.08, 0.51, 0.13, 0.02, 0.07, 0.03, 0.34, 0.16, 0.05, 0.01, 0.01, 0.06, 0.1, 0.01, 0.15, 0.01, 0.0, 0.06, 0.04, 0.13, 0.02, 0.09, 0.01, 0.13, 0.0, 0.0, 0.03, 0.05, 0.08, 0.0, 0.01, 0.06, 0.04, 0.0, 0.0, 0.04, 0.01, 0.09], "other_optical_frequencies_cm-1": [159], "highest_polar_longitudinal_frequency_cm-1": 529}, "structure": {"cell": {"a": 6.887, "b": 7.966, "c": 10.01, "beta": 91.14}, "sites": [["K", "2a", 0.1908, 0, 0.0034], ["Sb", "2a", 0.3165, 0.7153, 0.4862], ["P", "2a", 0.1917, 0.2957, 0.323], ["P", "2a", 0.2985, 0.5069, 0.1932], ["Se", "2a", 0.0795, 0.7034, 0.7617], ["Se", "2a", 0.0854, 0.7039, 0.2268], ["Se", "2a", 0.1547, 0.4146, 0.5245], ["Se", "2a", 0.3346, 0.4134, -0.0036], ["Se", "2a", 0.417, 0.0978, 0.3225], ["Se", "2a", 0.4352, 0.0854, 0.6929]], "relaxed_in": "r²SCAN+rVV10", "starting_structure": "a measured one from the Crystallography Open Database"}, "ground_state": {"method": "r²SCAN+rVV10", "program": "dft", "energy_above_hull_meV_per_atom": 0, "magnetic_order": "none"}, "notes_on_the_results": {"notes": ["Of the 5.18 that the ions add to the mean permittivity, 0.60 comes from the vibration at 81 cm⁻¹ (kinetic energy 60% Se and 33% Sb) and 0.51 from that at 102 cm⁻¹ (50% K, 34% Se and 13% Sb). The lowest vibration that adds 0.1 or more is at 42 cm⁻¹ (90% Se), and adds 0.12. The polar vibrations' mean frequency, weighted by what each adds and taken over inverse squares, is 83 cm⁻¹.", "The lowest optical vibration's kinetic energy is 56% Se and 33% Sb, and the highest one's 84% P and 16% Se."]}, "run_times": {"this_property": ["r²SCAN+rVV10 finite-difference Γ-point phonons with their ground state (20 atoms, 36 k-points): 23 s on one H100 GPU.", "r²SCAN DFPT permittivity and Born charges with their ground state (20 atoms, 36 k-points, further k-points of its own for the field's response): 5 s on one H100 GPU.", "Together these used 28 s of an H100."]}}